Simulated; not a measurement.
{"formula": "PdSb2", "space_group": "Pnnm", "property": "orbital make-up of the electronic states", "method": {"name": "r²SCAN, with Löwdin's projections of the states", "program": "our DFT code", "known_error": "In our tests on 61 crystals, our DFT code and VASP agreed within 0.05 eV on a centre and 1 point on a share nine times in ten, but another choice of orbitals often changes a share by 10 to 60% of itself, and typically moves a centre by 0.1 eV, or by 0.3 for an early metal's d and 0.7 for a metal's p."}, "notes": ["Our DFT code projects the states on free atoms' orbitals, made orthogonal by Löwdin's method, and our own script averages over energy, so counts and shares are approximate.", "A shell's centre is the mean energy of the middle 80% of its filled states, over all its element's atoms, and its marks are the means around their 10% and 90% points. Its count includes its share of the bonds, so a formally empty shell has one too.", "Energies are from the Fermi level, and states are counted down to −12 eV, or −17 for Sb 5s and Sb 5p. A shell may have gaps between its marks, so its centre is a mean and needn't be a level. Weight in a distant band can pull a mark far out, and the centre too.", "Densities of states are of both spins, and are converged to about 5%, except beside narrow peaks and in dips. Those at the Fermi level are averaged over about 0.1 eV, so beside a steep edge they take in its tail.", "The rest of the states lies in shells that aren't named, such as most elements' outer s, or in no orbital, as between the atoms. Most metals' empty p shells aren't projected on, so their neighbours' counts and shares take in part of that weight.", "These states are calculated without spin–orbit coupling, which would split Sb 5p."], "values": {"filled_shells": {"Pd 4d": {"electrons_per_atom": 9.2, "centre_eV": -4.0, "lower_mark_eV": -5.5, "upper_mark_eV": -2.7}, "Sb 5s": {"electrons_per_atom": 1.7, "centre_eV": -9.42, "lower_mark_eV": -11.3, "upper_mark_eV": -4.1}, "Sb 5p": {"electrons_per_atom": 3.2, "centre_eV": -3.19, "lower_mark_eV": -6.6, "upper_mark_eV": -0.8}}, "states_at_the_fermi_level_per_eV_per_atom": 0.42, "mean_states_per_eV_per_atom_in_ranges_from_the_fermi_level": {"−1.5 to 0 eV": 0.42, "−0.3 to 0 eV": 0.36, "0 to 0.3 eV": 0.37, "0 to 1.5 eV": 0.4}, "shares_at_the_fermi_level_percent": {"Sb 5p": 64, "Pd 4d": 19, "Sb 5s": 12, "the rest": 4}, "states_at_the_fermi_level_per_eV_per_atom_of_its_element": {"Pd 4d": 0.24, "Sb 5s": 0.076, "Sb 5p": 0.4}}, "structure": {"cell": {"a": 5.33, "b": 6.577, "c": 4.095}, "sites": [["Pd", "2a", 0, 0, 0], ["Sb", "4g", 0.2128, 0.3665, 0]], "relaxed_in": "r²SCAN", "starting_structure": "a calculated one from the Alexandria database"}, "ground_state": {"method": "r²SCAN", "program": "our DFT code", "energy_above_hull_meV_per_atom": 0, "magnetic_order": "none"}, "notes_on_the_results": {"notes": ["Within 1.5 eV of the Fermi level the density of states, per eV and atom and averaged over about 0.1 eV, is highest (0.58) at the lower end of that range. Within 1.5 eV of the Fermi level it is lowest (0.27) at −0.45 eV."]}, "run_times": {"this_property": ["Our DFT code, r²SCAN single point with density of states (6 atoms, 378 k-points, 2,080-point k-mesh for the density of states): 18 s on 16 vCPUs (AMD EPYC)."]}}